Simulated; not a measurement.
{"formula": "Cu2ZnHfS4", "space_group": "I-42m", "property": "Pockels effect", "method": {"name": "r²SCAN perturbation theory for χ⁽²⁾, the Raman tensors, the Born charges and the vibrations at Γ, in a clamped cell at 0 K and at low optical frequency", "program": "The DFT code, with our own scripts for combining those by Veithen, Gonze and Ghosez's formula", "known_error": "In our tests on three crystals whose gaps in r²SCAN are under 1.5 eV, CdSe's r was 0.9 times the measured one, GaAs's 1.4 times, and CuCl's had the wrong sign."}, "notes": ["r is in Voigt's notation, with x, y and z along a, b and c. Symmetry gives the entries that aren't listed, and all change sign in the inverted crystal.", "Each largest value is over all polarisations of the light and directions of the field. The field's sense, which isn't given, is the one that makes r positive, and its parts' signs follow that.", "A field E changes the refractive index n by −n³rE/2.", "Copper's filled 3d levels lie too high in r²SCAN, which often makes the gap far too narrow, so the electrons' response may be several times too large.", "The values leave out spin–orbit coupling.", "The remaining notes are on the crystal's structure and ground state.", "r²SCAN puts Cu's and Ag's filled d levels too high, so such a compound's gap is typically 0.6 to 1.1 eV too narrow, and can close."], "values": {"largest_r_pm_per_V": 2.87, "largest_n3r_pm_per_V": 59.2, "largest_n3r_over_the_permittivity_along_the_field_pm_per_V": 5.8, "of_the_largest_r": {"light_polarised": "at θ = 50° from z and φ = 45° from x", "field": "at θ = 67° from z and φ = 45° from x", "electrons_part_pm_per_V": 1.72, "ions_part_pm_per_V": 1.15, "clamped_permittivity_along_the_field": 10.2, "vibrations_that_give_most": [{"frequency_cm-1": 243, "part_pm_per_V": 0.88, "kinetic_energy": "74% on S and 23% on Cu"}, {"frequency_cm-1": 344, "part_pm_per_V": 0.33, "kinetic_energy": "83% on S and 17% on Hf"}, {"frequency_cm-1": 67, "part_pm_per_V": -0.26, "kinetic_energy": "51% on Cu, 28% on Hf and 16% on S"}]}, "r_pm_per_V": {"r41": -2.67, "r63": -1.97}, "electrons_parts_pm_per_V": {"r41": -1.49, "r63": -1.59}, "ions_parts_pm_per_V": {"r41": -1.17, "r63": -0.38}, "refractive_indices_for_light_polarised": {"across c": 2.707, "along c": 2.791}}, "structure": {"cell": {"a": 5.451, "c": 10.617}, "sites": [["Cu", "4d", 0, 0.5, 0.25], ["Zn", "2a", 0, 0, 0], ["Hf", "2b", 0, 0, 0.5], ["S", "8i", 0.2445, 0.2445, 0.1306]], "relaxed_in": "r²SCAN", "starting_structure": "a calculated one from the Alexandria database"}, "ground_state": {"method": "r²SCAN", "program": "dft", "energy_above_hull_meV_per_atom": 69, "magnetic_order": "none"}, "notes_on_the_results": {"notes": ["The electrons' response keeps r²SCAN's own gap, which is about 1.5 eV on its k-mesh, though a mesh can miss the band edges. The cell is clamped, as above its acoustic resonances, so the part that a piezoelectric strain adds is left out.", "The product n³r is largest for about the same light and field as r.", "The ratio of n³r to the clamped permittivity along the field is largest for about the same light and field as r."]}, "run_times": {"this_property": ["r²SCAN DFPT Raman tensors and χ⁽²⁾ with their ground state (8 atoms, 5×5×5 k-mesh, further k-points of its own for the field's response): 49 s on 16 vCPUs (Intel Xeon).", "r²SCAN DFPT Γ-point phonons, permittivity and Born charges with their ground state (8 atoms, 147 k-points, further k-points of its own for the field's response): 17 s on 16 vCPUs (AMD EPYC).", "Together these used 18 vCPU-minutes."]}}